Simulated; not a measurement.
{"formula": "Sc4CCl5", "space_group": "C2/m", "property": "relaxed structure and formation energy", "method": {"name": "r²SCAN", "program": "dft", "known_error": "On oxides and halides in our tests, it missed measured formation enthalpies by 0.07 eV per atom and volumes by 1% on average. Its competing phases and elements may have used any of our builds. Put on one zero, their energies agreed within 0.13 meV per atom in nine of ten, but about one magnetic run in fifty ended in another state."}, "notes": ["A learned potential took the relaxation's first steps, and DFT finished it. No distortion of lower symmetry was looked for, except any that an order of spins or orbitals brings, so the crystal may be unstable against one.", "The hull is built from a list of measured and predicted phases of these elements, in the same method. Most of those were relaxed by a learned potential and then loosely by DFT, which in a few left the potential's cell as it was.", "In our tests the cohesive energies of 22 transition metals missed by 0.4 eV per atom on average, and a compound carries its elements' errors in proportion.", "The states at the Fermi level are averaged over about 0.1 eV.", "A label such as Sc1 counts that element's sites, in the structure's order.", "The formation energy is relative to hcp Sc (ferromagnetic in r²SCAN, unlike the real metal; the moments lower that metal by about 40 meV per Sc atom), graphite and Cl₂ molecules.", "Our list of phases has no other structure of this formula, so none was compared."], "structure": {"cell": {"a": 15.986, "b": 3.498, "c": 7.276, "beta": 103.39}, "sites": [["Sc", "4i", 0.1413, 0, 0.0763], ["Sc", "4i", 0.4998, 0, 0.206], ["C", "2a", 0, 0, 0], ["Cl", "2c", 0, 0, 0.5], ["Cl", "4i", 0.33, 0, 0.1633], ["Cl", "4i", 0.3354, 0, 0.6643]], "relaxed_in": "r²SCAN", "before_relaxation": {"source": "a calculated one, made by putting other elements into a structure from the Materials Project or the Crystallography Open Database and relaxing it with the learned potential PET-OMat", "space_group": "C2/m", "cell": {"a": 16.312, "b": 3.495, "c": 7.393, "beta": 103.04}, "sites": [["Sc", "4i", 0.138, 0, 0.0731], ["Sc", "4i", 0.4994, 0, 0.204], ["C", "2a", 0, 0, 0], ["Cl", "2c", 0, 0, 0.5], ["Cl", "4i", 0.332, 0, 0.1621], ["Cl", "4i", 0.3379, 0, 0.6699]]}}, "values": {"formation_energy_eV_per_atom": -1.965, "energy_above_hull_meV_per_atom": 0, "cohesive_energy_eV_per_atom": 4.99, "band_gap_eV": 0.0, "states_at_fermi_level_per_eV_per_atom": 0.4, "unenhanced_sommerfeld_coefficient_mJ_per_K2_per_mol_of_atoms": 0.94, "density_g_per_cm3": 3.1, "volume_Å3_per_atom": 19.79, "magnetic_order": "none", "dimensions_of_bonding": 3, "is_polar": false, "nearest_neighbours_Å": {"Sc–C": 2.2, "Sc–Cl": 2.54}, "neighbours": {"Sc1": "1 C at 2.20 Å, 5 Cl (2 at 2.54, 2 at 2.58 and 1 at 2.94 Å) and 4 Sc (2 at 3.17 and 2 at 3.20 Å) [ScCCl₅ octahedron, uneven bonds, angles 79 to 99°]", "Sc2": "2 C at 2.30 Å (99° apart), 4 Cl (1 at 2.59, 1 at 2.66 and 2 at 2.76 Å) and 5 Sc (1 at 3.00, 2 at 3.17 and 2 at 3.20 Å) [ScC₂Cl₄ octahedron, angles 79 to 99°]", "C": "6 Sc (2 at 2.20 and 4 at 2.30 Å)", "Cl1": "4 Sc at 2.76 Å", "Cl2": "4 Sc (2 at 2.58, 1 at 2.66 and 1 at 2.94 Å)", "Cl3": "3 Sc (2 at 2.54 and 1 at 2.59 Å)"}, "lowest_mixture_of_other_formulas": [{"formula": "Sc4CCl6", "space_group": "Pbam", "share_of_atoms": 0.66, "formation_energy_eV_per_atom": -2.098, "structure_is_by_analogy": true}, {"formula": "Sc6C2Cl7", "space_group": "C2/m", "share_of_atoms": 0.3, "formation_energy_eV_per_atom": -1.932, "structure_is_by_analogy": true}, {"formula": "Sc", "share_of_atoms": 0.04}], "energy_above_that_mixture_meV_per_atom": -1}, "notes_on_the_results": {"notes": ["Through its 1 C and 5 Cl, Sc1 shares edges with 8 Sc, and corners with 2 Sc (Sc–C/Cl–Sc 174 to 180°). Through its 2 C and 4 Cl, Sc2 shares edges with 8 Sc, and corners with 5 Sc (Sc–C/Cl–Sc 174 to 180°).", "The relaxed crystal is itself among the listed phases, one from OQMD.", "No lower state came from starting with parallel or opposed spins. The first, coarse run had moments, which died in the relaxation."]}, "run_times": {"relaxation_and_ground_state": ["The learned potential PET-MAD, first guess at the structure, which DFT may not use (10 atoms): 14 s on 4 vCPUs (AMD EPYC).", "r²SCAN single point, 10 runs (10 atoms): from 8 s (120 k-points, light settings) to 27 s (96 k-points, spin-polarised, light settings) on 4 vCPUs (Intel Xeon), summing to 3.0 min.", "r²SCAN single point, 3 runs: from 8 s (20 atoms, 60 k-points, spin-polarised, light settings) to 13 s (20 atoms, 54 k-points, spin-polarised, light settings) on 16 vCPUs (Intel Xeon), summing to 33 s.", "r²SCAN relaxation, 2 runs (10 atoms, 225 k-points, spin-polarised): 15 s (5 steps) and 38 s (6 steps) on 16 vCPUs (Intel Xeon).", "r²SCAN single point with band energies (10 atoms, 240 k-points, bands at 333 k-points): 6 s on 16 vCPUs (AMD EPYC).", "Together these used 37 vCPU-minutes."]}}